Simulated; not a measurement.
{"formula": "FePt12In3", "space_group": "P4/mmm", "property": "magnetic ground state among collinear orders", "method": {"name": "r²SCAN", "program": "dft", "known_error": "On metals of V to Ni other than oxides and halides in our tests, it told rightly whether a magnet has a net moment or is an antiferromagnet in 82 of 96, made strong magnets' net moments 14% too large on average, and gave moments to 13 of 22 that have no magnetic order. Its competing phases and elements may have used any of our builds. Put on one zero, their energies agreed within 0.13 meV per atom in nine of ten, but about one magnetic run in fifty ended in another state."}, "notes": ["The moments are spins alone, and a site's is that within a sphere whose radius is about 0.4 of its atom's shortest bond.", "A label such as Pt1 counts that element's sites, in the structure's order.", "The values with spin–orbit coupling rest on a further run, with no atom moved and the spins started along c. All the others leave it out.", "The polarisation is averaged over about 0.1 eV.", "Moments that are too large can reverse the polarisation's sign, as they do in iron.", "In our tests r²SCAN made most magnetic metals' net moments too large, a few by over half. A weak moment can be several times too large, and even a large one may not be real."], "caution": "Some of these results are doubtful; see the notes after them.", "values": {"magnetic_order": "ferromagnetic", "kind_of_order_is_decided_in_this_method": false, "net_moment_μB_per_formula_unit": 5.2, "magnetisation_T": 0.24, "site_moments_μB": {"Fe": 3.62, "Pt1": 0.32, "Pt3": 0.08, "Pt4": 0.28, "Pt5": 0.04}, "spin_polarisation_at_fermi_level_percent": 0, "with_spin_orbit": {"sizes_of_spin_moments_μB": {"Fe": 3.6, "Pt": {"from": 0.01, "to": 0.28}}, "net_spin_moment_μB_per_formula_unit": 4.86}, "without_it_on_the_same_k_points": {"sizes_of_spin_moments_μB": {"Fe": 3.63, "Pt": {"from": 0.02, "to": 0.29}}, "net_spin_moment_μB_per_formula_unit": 5.02}, "list_of_orders": [{"order": "spins opposed in none of the Fe–Fe pairs at 3.99 Å and all at 15.90 Å", "energy_meV_per_magnetic_atom": -4.8}, {"order": "parallel spins", "energy_meV_per_magnetic_atom": 0}, {"order": "spins opposed in all of the Fe–Fe pairs at 3.99 Å and all at 15.90 Å", "energy_meV_per_magnetic_atom": 3.3}, {"order": "spins opposed in all of the Fe–Fe pairs at 3.99 Å and none at 15.90 Å", "energy_meV_per_magnetic_atom": 5.9}]}, "structure": {"cell": {"a": 3.988, "c": 15.898}, "sites": [["Fe", "1a", 0, 0, 0], ["Pt", "1c", 0.5, 0.5, 0], ["Pt", "1d", 0.5, 0.5, 0.5], ["Pt", "2h", 0.5, 0.5, 0.2452], ["Pt", "4i", 0, 0.5, 0.1166], ["Pt", "4i", 0, 0.5, 0.3728], ["In", "1b", 0, 0, 0.5], ["In", "2g", 0, 0, 0.2459]], "relaxed_in": "r²SCAN", "starting_structure": "a calculated one from the Alexandria database"}, "ground_state": {"method": "r²SCAN", "program": "dft", "energy_above_hull_meV_per_atom": 0}, "notes_on_the_results": {"notes": ["By their coarse meshes of k-points, the list's energies can be several meV off.", "The magnetic order is undecided, since the lowest states are too close to rank with confidence. One of them has opposed spins and no net moment, and the values are for another.", "No state is clearly lower than this one, of those found from nine collinear starts. The list's distances and energies, per Fe, are from rougher runs with fewer k-points, on the structure relaxed from parallel spins. With the full k-points, and relaxed only where that promised a gain, the best other state lies 0.2 meV per Fe lower. That is so slight that parallel spins are shown by convention. The list leaves out further states, from +15.5 up."]}}